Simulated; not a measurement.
{"material": "amorphous Ge₄₃Si₂₄Se₃₃", "nominal_atomic_percent": {"Ge": 43.0, "Se": 33.0, "Si": 24.0}, "how_its_cells_were_made": "A learned potential (a NEP) cooled 6 melts of about 100 atoms (starting temperature 1200 K) at 0.7 K/ps, under 0.3 GPa, and another, PET-MAD, annealed them. VASP, in r²SCAN+rVV10 without spin, then relaxed each glass's atoms and volume at 0 K. The melts were cooled under a load, which was chosen to bring six trial glasses near their measured densities. So fast a quench leaves more disorder than a real glass has, and the composition may really crystallise or unmix.", "cell": "Number 5 of 6. One cell's values scatter about the glass's.", "atoms_in_the_cell": {"Ge": 43, "Se": 33, "Si": 24}, "structure": {"method": "A learned potential's quench, last relaxed in r²SCAN+rVV10 by our DFT code.", "cubic_cell_side_angstrom": 13.471, "positions_angstrom": {"Ge": [[4.93, 7.08, 8.59], [1.13, 3.49, 8.86], [11.5, 5.86, 4.15], [6.07, 3.0, 5.83], [9.92, 6.18, 10.65], [10.71, 9.56, 4.87], [9.63, 11.15, 10.33], [9.61, 2.14, 2.82], [7.41, 9.94, 1.57], [10.91, 4.93, 1.87], [1.08, 7.98, 5.27], [8.09, 6.65, 3.64], [9.89, 9.13, 7.2], [11.02, 11.01, 8.35], [5.85, 6.88, 4.57], [12.22, 3.01, 0.79], [7.32, 1.57, 1.84], [2.26, 7.23, 9.14], [11.3, 13.09, 6.91], [9.59, 1.61, 7.22], [11.53, 6.74, 0.22], [12.29, 12.41, 12.93], [10.43, 13.29, 2.9], [8.61, 0.28, 13.2], [9.72, 2.91, 5.07], [11.46, 12.0, 4.68], [3.23, 5.94, 1.68], [0.83, 13.01, 2.15], [7.2, 11.74, 10.34], [5.13, 10.52, 7.08], [7.48, 1.55, 4.34], [12.19, 0.55, 1.31], [7.46, 3.54, 7.92], [12.34, 8.85, 1.47], [10.95, 10.66, 0.51], [6.49, 3.9, 2.09], [6.17, 12.83, 6.99], [9.03, 11.93, 1.45], [12.4, 6.41, 7.95], [0.34, 5.64, 9.93], [1.16, 11.53, 0.13], [5.36, 10.31, 9.57], [12.46, 8.15, 3.89]], "Se": [[9.23, 8.71, 3.03], [1.92, 2.36, 12.43], [13.4, 0.85, 6.74], [7.21, 0.22, 8.99], [5.33, 5.93, 12.35], [5.79, 10.6, 3.31], [2.85, 9.46, 4.62], [2.64, 8.22, 11.35], [0.95, 13.3, 10.16], [4.29, 8.02, 1.31], [10.86, 3.31, 8.52], [7.94, 12.87, 5.33], [9.33, 7.69, 12.56], [8.3, 5.49, 1.5], [11.78, 3.2, 11.91], [8.56, 4.18, 11.14], [1.17, 5.87, 0.42], [3.52, 13.33, 4.66], [7.51, 9.42, 6.58], [2.31, 11.48, 7.36], [1.12, 9.25, 0.79], [6.75, 12.21, 12.59], [3.38, 11.72, 12.69], [5.7, 2.14, 11.59], [13.38, 2.53, 3.88], [12.51, 8.73, 11.02], [5.33, 4.62, 9.01], [3.42, 1.54, 8.11], [6.34, 8.19, 10.19], [0.24, 11.51, 3.94], [4.51, 0.74, 1.23], [2.6, 4.95, 7.35], [10.61, 13.15, 11.28]], "Si": [[10.53, 9.58, 11.89], [1.64, 0.12, 8.01], [0.49, 8.2, 7.63], [10.08, 6.95, 8.32], [3.05, 4.82, 3.77], [13.07, 4.41, 5.17], [1.59, 5.62, 5.4], [4.68, 1.1, 6.24], [9.4, 5.31, 5.15], [1.5, 11.16, 9.53], [1.07, 3.59, 0.72], [4.77, 4.51, 0.56], [8.41, 5.73, 7.22], [6.28, 4.33, 11.09], [4.07, 2.47, 13.19], [12.71, 4.06, 7.43], [5.35, 4.56, 4.17], [12.07, 5.49, 11.61], [2.79, 0.9, 2.76], [1.9, 3.02, 2.84], [4.63, 8.65, 3.46], [6.64, 7.27, 6.8], [13.05, 9.89, 9.06], [3.25, 10.34, 10.86]]}}, "density": {"method": "The volume that VASP's r²SCAN+rVV10 gave after the learned potential's quench.", "known_error": "It was about 4% under the measured density in 32 chalcogenide glasses and films.", "g_per_cm3": 4.35}, "thermal_conductivity": {"method": "Calculated by the harmonic theory of Allen and Feldman, in r²SCAN+rVV10 without spin, by our plane-wave PAW DFT code. That relaxed the cell's atoms again at its volume, to 0.003 eV/Å, and found its force constants by perturbation theory, at 300 eV and Γ. They were interpolated to 4×4×4 wavevectors, with the long-ranged forces of the Born charges. A mode's diffusivity sums its couplings to the others by the heat flux, and we gave that sum's delta function a Gaussian's standard deviation of 0.55 meV, which is four spacings of the lower half of the modes. The modes have Bose–Einstein statistics, and the structure is frozen at every temperature. Anharmonicity, the long free paths of sound waves, any electrons' heat and a film's interfaces are left out.", "known_error": "It usually reads low, and it failed its check on changes. For about 35 chalcogenide glasses and films at room temperature, it gave a median of about 0.75 of the measured value, and 0.6 to 1.15 for eight in ten. Most bulk selenides read about 0.7, as did Ge₂Sb₂Te₅, the best-measured film, while one laboratory's films and two Te-rich glasses mostly read high. It followed the changes among bulk Ge–Ga–Se glasses, but among like tellurides it did worse than assuming none. Other temperatures are unchecked, and many such glasses soften or crystallise below 600 K.", "at_300_k_w_per_m_k": 0.252, "along_x_y_and_z_at_300_k_w_per_m_k": [0.28, 0.232, 0.245], "by_temperature_w_per_m_k": {"100 K": 0.215, "150 K": 0.236, "200 K": 0.245, "250 K": 0.25, "300 K": 0.252, "400 K": 0.255, "500 K": 0.257, "600 K": 0.257}}, "dielectric_response": {"method": "Perturbation theory in r²SCAN+rVV10 by our DFT code, on one shifted k-point, with the ions' part from the harmonic modes at Γ. One soft mode can dominate that part in a cell.", "known_error": "These weren't checked against measurements, and defect levels in a quenched cell's gap can inflate them. In 99 chalcogenide cells the electronic constant was a median 6% above that of a method in VASP, and the static one 9%. In this cell, the program warned that the k-points may be too few for this response.", "electronic_dielectric_constant": 14.3, "static_dielectric_constant": 18.5, "mean_born_charges_e": {"Ge": 0.81, "Se": -1.89, "Si": 1.14}}, "run_times": ["r²SCAN+rVV10 relaxation, perturbation theory with a field and Allen–Feldman sums in our DFT code (100 atoms): 768 s on 16 vCPUs (AMD EPYC)."]}